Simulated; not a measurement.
{"material": "NaSbO₃/LaAl₀.₇₅Ga₀.₂₅O₃ on SrTiO₃(001)", "family": "junctions of perovskite oxides", "design": {"substrate": "SrTiO3", "face": "001", "first": "NaSbO3", "second": "LaAl0.75Ga0.25O3"}, "junction": "NaSbO₃/LaAl₀.₇₅Ga₀.₂₅O₃ on SrTiO₃(001)", "structure": "perovskite", "substrate": "SrTiO₃", "face": "(001)", "method": {"program": "dft", "version": "0.2.0 for most permittivities and relaxations of superlattices", "settings": "PAW at 520 eV. Each layer is relaxed in r²SCAN as a strained bulk crystal. Its band edges are those of a dielectric-dependent hybrid, which is PBE0 with its share of exact exchange set once to the inverse of the layer's electronic permittivity in r²SCAN. r²SCAN adds the shifts from a finer k-mesh and from spin–orbit coupling. The potentials at the atoms of an r²SCAN superlattice line up the two layers, whose middles are held while the interfaces relax, and the barriers are the mean of its two interfaces'."}, "check_against_measurements": {"summary": "The barrier for holes was compared with five measured junctions (Schafranek et al., 2011; Treske et al., 2015; Baniecki et al., 2017; Kim et al., 2019; Hoffmann et al., 2026), which are too few for a verdict. Two of the five are photoemission values that their authors think 0.3 and 0.4 eV too small, and two more junctions were left out since laboratories disagree. Its mean error was 0.58 eV in a value, more than the measured values' mean size of 0.34 eV, and 0.43 eV in a change between two junctions, which beats predicting no change (0.73 eV) only through one of the five. Two barriers calculated as 1.1 eV were measured as 0.16 and 0.30 eV, and one calculated as −0.54 eV as 0.15 eV. HSE06, which hadn't been chosen beforehand, did better on the same five, with 0.37 eV in a value and 0.16 eV in a change. The barrier for electrons did worse than predicting no change, with a mean error of 1.2 eV on six junctions, whose values were derived from valence offsets and gaps, or from tunnelling fits that their authors call underestimates (Kim et al., 2017 and 2019; Cho et al., 2021). Alloys and the gaps are unchecked.", "properties": {"barrier for holes": {"bar": "missed, with too few cases, an error in a change of 0.43 eV, against a bar of 0.35 and 0.73 for predicting no change, and an error in a value of 0.58 eV, against a bar of 0.17", "least_change_taken_as_resolved": "0.75 eV"}}, "failed": {"barrier for electrons": "an error in a change of 0.83 eV, against a bar of 0.13 and 0.27 for predicting no change"}}, "warnings": "An alloy is one small ordered cell, the interfaces are undoped, and the atoms don't vibrate. Whether a layer could be grown, or would relax its strain, separate or take another structure, is untested. Each bulk layer keeps a centre of inversion, so a ferroelectric is calculated unpolarised. The superlattice's free planes can polarise. In five junctions with a titanate, barring their moves in the plane changed the r²SCAN line-up by up to 0.05 eV. Relaxed in the DFT code's r²SCAN, eleven alloys' lattice constants lay from 0.1% below to 0.8% above the interpolated ones, so an alloy's strains can be out by that much. Two B cations in equal amounts are in rock-salt order, whose gap may be far from a random alloy's. The layers share an AO plane at one interface and a BO₂ plane at the other, and the barriers are the mean of the two. Those planes leave no charge even where the cations' valences differ, so any electron gas is left out.", "definitions": "The barrier for electrons is the second layer's conduction edge less the first's, and that for holes is the first's valence edge less the second's. Of the four methods, the last is the result, and the only one that the check against measurements speaks of. The substrate only sets the lattice in the plane. Strain is positive under tension, against a lattice that in an alloy is interpolated linearly between calculated ones.", "barriers_from_the_first_layer_into_the_second_eV": {"r²SCAN": {"electrons": 2.861, "holes": -0.579}, "HSE06": {"electrons": 3.008, "holes": -0.671}, "dielectric-dependent hybrid": {"electrons": 2.984, "holes": -0.814}, "that hybrid with spin–orbit coupling": {"electrons": 2.984, "holes": -0.817}}, "calculated_alignment": "staggered (type II)", "layers": [{"material": "NaSbO₃", "is_an_ordered_model_of_an_alloy": false, "strains_along_the_cell_vectors_in_the_plane_percent": [1.81, 1.81], "principal_strains_in_the_plane_percent": [1.81, 1.81], "strain_along_the_growth_percent": -0.51, "mean_bonds_A": {"Sb–O": 1.995}, "mean_B_O_B_angles_degrees": {"in the plane": 153.8, "across the plane": 150.4}, "electronic_permittivity_r2scan": 4.04, "share_of_exact_exchange": 0.248, "orbitals_of_the_edges_r2scan": {"valence": {"O 2p": 0.998}, "conduction": {"O 2s": 0.167, "O 2p": 0.462, "Sb 5s": 0.309, "Na 3s": 0.06}}, "gap_eV": {"r²SCAN": 1.753, "HSE06": 2.609, "dielectric-dependent hybrid": 3.31, "that hybrid with spin–orbit coupling": 3.315}, "structure_before_relaxing_A": {"symbols": ["O", "O", "O", "O", "O", "O", "O", "O", "O", "O", "O", "O", "Sb", "Sb", "Sb", "Sb", "Na", "Na", "Na", "Na"], "cell": [[5.524, 0.0, 0.0], [0.0, 5.524, 0.0], [0.0, 0.0, 7.591033]], "positions": [[1.2429, 1.5191, -0.189789], [4.0049, 1.2429, 0.189789], [1.5191, 4.2811, -0.189789], [4.2811, 4.0049, 0.189789], [0.276181, 0.0, 1.897758], [2.485819, 2.762, 1.897758], [1.2429, 1.5191, 3.985305], [4.0049, 1.2429, 3.605728], [1.5191, 4.2811, 3.985305], [4.2811, 4.0049, 3.605728], [-0.276181, 0.0, 5.693275], [3.038181, 2.762, 5.693275], [0.0, 0.0, 0.0], [2.762, 2.762, 0.0], [0.0, 0.0, 3.795516], [2.762, 2.762, 3.795516], [2.762, 0.0, 1.897758], [0.0, 2.762, 1.897758], [2.762, 0.0, 5.693275], [0.0, 2.762, 5.693275]]}, "structure_after_relaxing_A": {"symbols": ["O", "O", "O", "O", "O", "O", "O", "O", "O", "O", "O", "O", "Sb", "Sb", "Sb", "Sb", "Na", "Na", "Na", "Na"], "cell": [[5.524, 0.0, 0.0], [0.0, 5.524, 0.0], [0.0, 0.0, 7.633822]], "positions": [[1.167335, 1.585075, 7.288749], [3.929335, 1.176925, 0.345074], [1.594665, 4.347075, 7.288749], [4.356665, 3.938925, 0.345074], [0.490979, 0.117657, 1.908456], [2.271021, 2.879657, 1.908456], [1.167335, 1.585075, 4.161985], [3.929335, 1.176925, 3.471837], [1.594665, 4.347075, 4.161985], [4.356665, 3.938925, 3.471837], [5.033021, -0.117657, 5.725367], [3.252979, 2.644343, 5.725367], [0.0, 0.0, -0.0], [2.762, 2.762, -0.0], [0.0, 0.0, 3.816911], [2.762, 2.762, 3.816911], [2.806544, -0.187172, 1.908456], [-0.044544, 2.574828, 1.908456], [2.717456, 0.187172, 5.725367], [0.044544, 2.949172, 5.725367]]}}, {"material": "LaAl₀.₇₅Ga₀.₂₅O₃", "is_an_ordered_model_of_an_alloy": true, "strains_along_the_cell_vectors_in_the_plane_percent": [2.32, 2.32], "principal_strains_in_the_plane_percent": [2.32, 2.32], "strain_along_the_growth_percent": -1.94, "mean_bonds_A": {"Al–O": 1.928, "Ga–O": 1.98}, "mean_B_O_B_angles_degrees": {"in the plane": 167.7, "across the plane": 161.8}, "electronic_permittivity_r2scan": 4.43, "share_of_exact_exchange": 0.226, "orbitals_of_the_edges_r2scan": {"valence": {"O 2p": 0.942, "La 5p": 0.009, "La 5d": 0.042, "La 4f": 0.007}, "conduction": {"O 2s": 0.049, "O 2p": 0.036, "La 5d": 0.864, "La 4f": 0.046}}, "gap_eV": {"r²SCAN": 4.035, "HSE06": 4.947, "dielectric-dependent hybrid": 5.481, "that hybrid with spin–orbit coupling": 5.483}, "structure_before_relaxing_A": {"symbols": ["O", "O", "O", "O", "O", "O", "O", "O", "O", "O", "O", "O", "Al", "Al", "Al", "Ga", "La", "La", "La", "La"], "cell": [[5.524, 0.0, 0.0], [0.0, 5.524, 0.0], [0.0, 0.0, 7.531851]], "positions": [[1.2429, 1.5191, -0.18828], [4.0049, 1.2429, 0.18828], [1.5191, 4.2811, -0.18828], [4.2811, 4.0049, 0.18828], [0.276224, 0.0, 1.882963], [2.485776, 2.762, 1.882963], [1.2429, 1.5191, 3.954205], [4.0049, 1.2429, 3.577645], [1.5191, 4.2811, 3.954205], [4.2811, 4.0049, 3.577645], [-0.276224, 0.0, 5.648888], [3.038224, 2.762, 5.648888], [0.0, 0.0, 0.0], [2.762, 2.762, 0.0], [0.0, 0.0, 3.765925], [2.762, 2.762, 3.765925], [2.762, 0.0, 1.882963], [0.0, 2.762, 1.882963], [2.762, 0.0, 5.648888], [0.0, 2.762, 5.648888]]}, "structure_after_relaxing_A": {"symbols": ["O", "O", "O", "O", "O", "O", "O", "O", "O", "O", "O", "O", "Al", "Al", "Al", "Ga", "La", "La", "La", "La"], "cell": [[5.524, 0.0, 0.0], [0.0, 5.524, 0.0], [-0.001343, 0.006008, 7.487937]], "positions": [[1.385608, 1.379532, 7.282351], [4.14959, 1.385866, 0.204208], [1.373067, 4.144142, 7.283729], [4.137049, 4.150477, 0.205586], [0.295463, 0.004573, 1.861715], [2.457143, 2.764062, 1.831938], [1.333874, 1.376952, 3.957], [4.151035, 1.338339, 3.531757], [1.371622, 4.191669, 3.95618], [4.188783, 4.153057, 3.530938], [5.227194, 0.001436, 5.626223], [3.065514, 2.765946, 5.656], [0.0, -0.0, -0.0], [2.762, 2.762, -0.0], [-0.000671, 0.003004, 3.743969], [2.761329, 2.765004, 3.743969], [2.762407, -0.003405, 1.863498], [-0.00818, 2.757982, 1.863875], [2.76025, 0.009414, 5.624439], [0.006837, 2.772027, 5.624063]]}}], "superlattice": {"thicknesses_A": {"LaAl₀.₇₅Ga₀.₂₅O₃": 20.6, "NaSbO₃": 24.8}, "atoms_held": [1, 3, 6, 8, 11, 14, 17, 20, 23, 26, 29, 31, 34, 36, 39, 42, 45, 48, 51, 53, 56, 59, 63, 66, 70, 73, 76, 79, 82, 85, 89, 92, 95, 98, 102, 105, 108, 111, 115, 118], "structure_before_relaxing_A": {"symbols": ["O", "O", "O", "O", "O", "O", "O", "O", "O", "O", "O", "O", "O", "O", "O", "O", "O", "O", "O", "O", "O", "O", "O", "O", "O", "O", "O", "O", "O", "O", "O", "O", "O", "Al", "Al", "Al", "Al", "Al", "Al", "Al", "Al", "Ga", "Ga", "Ga", "La", "La", "La", "La", "La", "La", "La", "La", "La", "La", "La", "O", "O", "O", "O", "O", "O", "O", "O", "O", "O", "O", "O", "O", "O", "O", "O", "O", "O", "O", "O", "O", "O", "O", "O", "O", "O", "O", "O", "O", "O", "O", "O", "O", "O", "O", "O", "O", "O", "O", "Sb", "Sb", "Sb", "Sb", "Sb", "Sb", "Sb", "Sb", "Sb", "Sb", "Sb", "Sb", "Sb", "Na", "Na", "Na", "Na", "Na", "Na", "Na", "Na", "Na", "Na", "Na", "Na", "Na"], "cell": [[5.524, 0.0, 0.0], [0.0, 5.524, 0.0], [-0.003693, 0.016522, 45.401748]], "positions": [[1.383258, 1.390046, 45.196162], [1.385608, 1.379532, 7.282351], [1.384265, 1.38554, 14.770288], [4.148247, 1.391874, 7.692145], [4.146904, 1.397882, 15.180082], [1.370717, 4.154656, 45.19754], [1.373067, 4.144142, 7.283729], [1.371724, 4.15015, 14.771666], [4.135706, 4.156485, 7.693523], [4.134363, 4.162493, 15.18146], [0.295463, 0.004573, 1.861715], [0.29412, 0.010581, 9.349652], [0.292777, 0.016589, 16.837589], [2.457143, 2.764062, 1.831938], [2.4558, 2.77007, 9.319875], [2.454457, 2.776078, 16.807812], [1.333874, 1.376952, 3.957], [1.332531, 1.38296, 11.444937], [1.331188, 1.388968, 18.932874], [4.151035, 1.338339, 3.531757], [4.149692, 1.344347, 11.019694], [4.148349, 1.350355, 18.507631], [1.371622, 4.191669, 3.95618], [1.370279, 4.197677, 11.444117], [1.368936, 4.203685, 18.932054], [4.188783, 4.153057, 3.530938], [4.18744, 4.159065, 11.018875], [4.186097, 4.165073, 18.506812], [5.227194, 5.525436, 5.626223], [5.225851, 0.007444, 13.11416], [3.065514, 2.765946, 5.656], [3.064171, 2.771954, 13.143937], [3.062828, 2.777962, 20.631874], [-0.0, -0.0, -0.0], [5.522657, 0.006008, 7.487937], [5.521314, 0.012016, 14.975874], [2.760657, 2.768008, 7.487937], [2.759314, 2.774016, 14.975874], [5.523329, 0.003004, 3.743969], [5.521986, 0.009012, 11.231906], [5.520643, 0.01502, 18.719843], [2.761329, 2.765004, 3.743969], [2.759986, 2.771012, 11.231906], [2.758643, 2.77702, 18.719843], [2.762407, 5.520595, 1.863498], [2.761064, 5.526603, 9.351435], [2.759721, 0.008611, 16.839372], [5.51582, 2.757982, 1.863875], [5.514477, 2.76399, 9.351812], [5.513134, 2.769998, 16.839749], [2.76025, 0.009414, 5.624439], [2.758907, 0.015422, 13.112376], [0.006837, 2.772027, 5.624063], [0.005494, 2.778035, 13.112], [0.004151, 2.784043, 20.599937], [1.163642, 1.601597, 22.155209], [1.163642, 1.601597, 29.789031], [1.163642, 1.601597, 37.422853], [3.925642, 1.193447, 22.845356], [3.925642, 1.193447, 30.479178], [3.925642, 1.193447, 38.113], [3.929335, 1.176925, 0.345074], [1.590972, 4.363597, 22.155209], [1.590972, 4.363597, 29.789031], [1.590972, 4.363597, 37.422853], [4.352972, 3.955447, 22.845356], [4.352972, 3.955447, 30.479178], [4.352972, 3.955447, 38.113], [4.356665, 3.938925, 0.345074], [0.487286, 0.134179, 24.408738], [0.487286, 0.134179, 32.04256], [0.487286, 0.134179, 39.676382], [2.267328, 2.896179, 24.408738], [2.267328, 2.896179, 32.04256], [2.267328, 2.896179, 39.676382], [1.163642, 1.601597, 26.662267], [1.163642, 1.601597, 34.296089], [1.163642, 1.601597, 41.929911], [3.925642, 1.193447, 25.972119], [3.925642, 1.193447, 33.605941], [3.925642, 1.193447, 41.239763], [1.590972, 4.363597, 26.662267], [1.590972, 4.363597, 34.296089], [1.590972, 4.363597, 41.929911], [4.352972, 3.955447, 25.972119], [4.352972, 3.955447, 33.605941], [4.352972, 3.955447, 41.239763], [5.029328, 5.422865, 20.591827], [5.029328, 5.422865, 28.225649], [5.029328, 5.422865, 35.859471], [5.029328, 5.422865, 43.493293], [3.249286, 2.660865, 28.225649], [3.249286, 2.660865, 35.859471], [3.249286, 2.660865, 43.493293], [5.520307, 0.016522, 22.500282], [5.520307, 0.016522, 30.134104], [5.520307, 0.016522, 37.767926], [2.758307, 2.778522, 22.500282], [2.758307, 2.778522, 30.134104], [2.758307, 2.778522, 37.767926], [2.762, 2.762, -0.0], [5.520307, 0.016522, 26.317193], [5.520307, 0.016522, 33.951015], [5.520307, 0.016522, 41.584837], [2.758307, 2.778522, 26.317193], [2.758307, 2.778522, 33.951015], [2.758307, 2.778522, 41.584837], [2.802851, 5.35335, 24.408738], [2.802851, 5.35335, 32.04256], [2.802851, 5.35335, 39.676382], [5.475763, 2.59135, 24.408738], [5.475763, 2.59135, 32.04256], [5.475763, 2.59135, 39.676382], [2.713763, 0.203694, 20.591827], [2.713763, 0.203694, 28.225649], [2.713763, 0.203694, 35.859471], [2.713763, 0.203694, 43.493293], [0.040851, 2.965694, 28.225649], [0.040851, 2.965694, 35.859471], [0.040851, 2.965694, 43.493293]]}, "structure_after_relaxing_A": {"symbols": ["O", "O", "O", "O", "O", "O", "O", "O", "O", "O", "O", "O", "O", "O", "O", "O", "O", "O", "O", "O", "O", "O", "O", "O", "O", "O", "O", "O", "O", "O", "O", "O", "O", "Al", "Al", "Al", "Al", "Al", "Al", "Al", "Al", "Ga", "Ga", "Ga", "La", "La", "La", "La", "La", "La", "La", "La", "La", "La", "La", "O", "O", "O", "O", "O", "O", "O", "O", "O", "O", "O", "O", "O", "O", "O", "O", "O", "O", "O", "O", "O", "O", "O", "O", "O", "O", "O", "O", "O", "O", "O", "O", "O", "O", "O", "O", "O", "O", "O", "Sb", "Sb", "Sb", "Sb", "Sb", "Sb", "Sb", "Sb", "Sb", "Sb", "Sb", "Sb", "Sb", "Na", "Na", "Na", "Na", "Na", "Na", "Na", "Na", "Na", "Na", "Na", "Na", "Na"], "cell": [[5.524, 0.0, 0.0], [0.0, 5.524, 0.0], [-0.003693, 0.016522, 45.401748]], "positions": [[1.279467, 1.497095, 45.235933], [1.385608, 1.379532, 7.282351], [1.378604, 1.390065, 14.760652], [4.148247, 1.391874, 7.692145], [4.141959, 1.397146, 15.160111], [1.464887, 4.285285, 45.226309], [1.373067, 4.144142, 7.283729], [1.365344, 4.147689, 14.755467], [4.135706, 4.156485, 7.693523], [4.126085, 4.171064, 15.158787], [0.272861, 0.015932, 1.840427], [0.29412, 0.010581, 9.349652], [0.27902, 0.008402, 16.809944], [2.453766, 2.783203, 1.855305], [2.4558, 2.77007, 9.319875], [2.472964, 2.783659, 16.783742], [1.385659, 1.330039, 3.947294], [1.332531, 1.38296, 11.444937], [1.305095, 1.415638, 18.85514], [4.193014, 1.398745, 3.548695], [4.149692, 1.344347, 11.019694], [4.191303, 1.401172, 18.476385], [1.316343, 4.138525, 3.94825], [1.370279, 4.197677, 11.444117], [1.335717, 4.178539, 18.866785], [4.12466, 4.207609, 3.546246], [4.18744, 4.159065, 11.018875], [4.199361, 4.151664, 18.497953], [5.231279, 5.536284, 5.623572], [5.225851, 0.007444, 13.11416], [3.061839, 2.774731, 5.668704], [3.064171, 2.771954, 13.143937], [3.09957, 2.663537, 20.658972], [0.002058, 0.029976, -0.113328], [5.522657, 0.006008, 7.487937], [5.514226, 0.014561, 14.963771], [2.760657, 2.768008, 7.487937], [2.764937, 2.77732, 14.966068], [5.50978, 0.003122, 3.735333], [5.521986, 0.009012, 11.231906], [5.528808, 0.033887, 18.671187], [2.767667, 2.767638, 3.784383], [2.759986, 2.771012, 11.231906], [2.750879, 2.777157, 18.686855], [2.722495, 5.523884, 1.871541], [2.761064, 5.526603, 9.351435], [2.762128, 0.015379, 16.873069], [5.510915, 2.754214, 1.878076], [5.514477, 2.76399, 9.351812], [5.527471, 2.780541, 16.78332], [2.761168, -0.007487, 5.634801], [2.758907, 0.015422, 13.112376], [0.00796, 2.752992, 5.637278], [0.005494, 2.778035, 13.112], [0.009581, 2.834559, 20.357308], [1.120769, 1.626031, 22.273276], [1.163642, 1.601597, 29.789031], [1.164873, 1.597011, 37.408871], [3.913627, 1.165268, 22.920102], [3.925642, 1.193447, 30.479178], [3.922026, 1.196781, 38.104096], [4.086859, 1.339581, 0.295474], [1.560183, 4.32579, 22.145834], [1.590972, 4.363597, 29.789031], [1.584875, 4.362222, 37.404516], [4.401432, 3.87867, 22.801445], [4.352972, 3.955447, 30.479178], [4.349316, 3.955777, 38.104322], [4.20189, 4.110108, 0.289536], [0.490616, 0.093427, 24.431037], [0.487286, 0.134179, 32.04256], [0.488832, 0.138684, 39.685548], [2.269045, 2.931961, 24.443049], [2.267328, 2.896179, 32.04256], [2.242959, 2.90885, 39.644822], [1.16468, 1.600739, 26.663875], [1.163642, 1.601597, 34.296089], [1.186342, 1.610606, 41.925357], [3.933184, 1.198507, 25.983666], [3.925642, 1.193447, 33.605941], [3.930707, 1.20922, 41.205664], [1.593213, 4.361756, 26.691214], [1.590972, 4.363597, 34.296089], [1.594121, 4.353359, 41.927764], [4.348739, 3.959018, 25.977902], [4.352972, 3.955447, 33.605941], [4.343149, 3.970582, 41.21314], [5.14076, 5.529782, 20.629733], [5.02102, 5.420066, 28.230679], [5.029328, 5.422865, 35.859471], [5.103453, 5.470964, 43.505908], [3.261265, 2.653845, 28.233784], [3.249286, 2.660865, 35.859471], [3.271505, 2.680778, 43.421743], [5.50353, -0.002724, 22.530583], [5.520307, 0.016522, 30.134104], [5.521273, 0.017346, 37.778104], [2.758713, 2.750089, 22.555877], [2.758307, 2.778522, 30.134104], [2.753645, 2.78099, 37.757075], [2.75769, 2.787648, -0.135447], [5.521517, 0.010943, 26.336238], [5.520307, 0.016522, 33.951015], [5.514737, 0.024584, 41.61681], [2.763192, 2.778613, 26.342886], [2.758307, 2.778522, 33.951015], [2.758586, 2.783186, 41.528468], [2.791796, 5.34801, 24.470854], [2.802851, 5.35335, 32.04256], [2.803944, 5.361062, 39.673474], [5.486727, 2.573804, 24.455528], [5.475763, 2.59135, 32.04256], [5.466305, 2.588809, 39.676389], [2.745801, 0.067307, 20.349448], [2.715202, 0.205363, 28.252206], [2.713763, 0.203694, 35.859471], [2.736962, 0.160791, 43.464188], [0.044693, 2.964849, 28.246852], [0.040851, 2.965694, 35.859471], [0.05058, 2.971946, 43.46964]]}}, "run_times": ["r²SCAN relaxation of a strained layer in the DFT code, 4 runs (20 atoms): 29 to 64 s each on 16 vCPUs (Intel Xeon).", "r²SCAN bands and permittivity of a strained layer in the DFT code, 2 runs (20 atoms): 46 to 117 s each on 16 vCPUs (AMD EPYC, Intel Xeon).", "r²SCAN, HSE06, dielectric-dependent hybrid and spin–orbit levels of a strained layer in the DFT code, 2 runs (20 atoms): 82 to 134 s each on 16 vCPUs (AMD EPYC).", "r²SCAN relaxation of the superlattice (120 atoms): 361 s on 16 vCPUs (Intel Xeon)."]}